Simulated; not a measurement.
{"material": "amorphous SiO₂/largely crystalline HfO₂ with an oxide layer of Pa, at 3.6×10¹⁴ cations/cm²", "family": "thinner and thicker dipole layers between amorphous silica and largely crystalline hafnia", "design": {"dopant": "Pa", "codopant": null, "share": 50, "cations": 4}, "added_cations_1e14_per_cm2": {"Pa": 3.63}, "method": "Learned potentials made this structure. NEP89 quenched the two films, and PET-MAD relaxed them, and then, with every mass set to 25 u, melted the middle of the stack at 5000 K, held it at 3200 K for 4.5 ps, cooled it to 1400 K in 9 ps and then to 100 K, and relaxed it. r²SCAN at 500 eV (PAW, Γ point, dipole correction) then relaxed it for up to 12 steps, towards 0.12 eV/Å. Atoms tagged 0 stayed where the potentials put them, and those tagged 2 moved as one body. The undoped stacks' and crystalline oxides' values were calculated beforehand in the DFT code, with the same PAW files. A threshold shift is the vacuum step of a blank, which is the same stack with a layer of HfO₂, less this stack's. The blank's layer has as many cations as this one. What HSE06 adds to the blank is taken from a blank with eight. No cell was tested for whether bonds still join the silica to the hafnia.", "check_against_measurements": "At this dose the method failed its check. With La, Al and Y, mean shifts from the blank were 0.165 V off, where predicting no shift gives 0.166, though the three came out in the measured order. From the stack with no layer, which wasn't the check's zero, they were 0.05 V off. The measured values were interpolated or scaled from other doses, and the other elements and quantities are unchecked at this one. No measured shift was compared for Pa.", "limits": "There is no silicon channel, gate metal or fixed charge, and the layer was put at the interface by hand. The potentials have no explicit long-range electrostatics. PET-MAD's energies favour large dipoles more than r²SCAN's do, so it probably exaggerates differences between layers. The slab's free faces can set its gap. The melt's height is fixed by an assumed volume for each oxide, which the added thickness mostly repeats.", "note": "This is one small glass. Its step scatters from glass to glass by 0.6 to 1.2 V, depending on the layer, so only the mean of many is a prediction. A state's shares are as the DFT code divides it among the atoms, and another division would give other shares.", "zero_of_the_shifts": "The blank only adds HfO₂ to HfO₂, which should shift nothing, yet its vacuum step lies 0.21 ± 0.05 V from that of the stack with no layer, for an unknown cause. So the zero of these shifts is unsure by about that much, and those from the blank were mostly more negative than the measured ones.", "threshold_shift_of_all_cells_V": {"mean": -0.233, "standard_error": 0.067, "cells": 126, "mean_from_the_stack_with_no_layer": -0.027}, "r2SCAN": {"vacuum_step_hafnia_less_silica_eV": -0.928, "slab_gap_eV": 2.666, "highest_filled_state_shares": {"O": 0.95, "Si": 0.02, "Hf": 0.02, "Pa": 0.01}, "lowest_empty_state_shares": {"O": 0.11, "Si": 0.0, "Hf": 0.01, "Pa": 0.89}, "threshold_shift_V": -0.385, "largest_force_left_eV_per_angstrom": 0.36, "dopants": {"Pa": {"effective_coordination_number": 4.96, "oxygen_bond_angstrom": 2.157, "share_of_its_oxygens_on_Si": 0.28, "share_of_its_oxygens_on_Hf": 0.72}}, "Si_O_Si_bridges": 44, "oxygens_on_one_Si": 8, "O_O_bonds": 0}, "structure_from_the_learned_potentials": {"cell_angstrom": [10.5, 10.5, 28.0], "elements": "O Si O Si O O O Si Si Si Si O O O O O O O Si O O O O O O O O Si Si O O O Si Si Si Si O O O O O Si O Si Si O O Si O O O Si Si Si O O Si O O O O O O O O O O Si Si O O Si O O O O Hf O Hf O Hf O O O O O O O Hf O O O O Hf O Hf Hf Hf Hf Hf O O O O O O O O Hf Hf O O O O O O O O Hf Hf O O Hf O Hf O O Hf O Hf O Hf O O Hf O Hf O Hf Hf O Hf O O O O O O O O O O Pa O Pa O Pa Pa", "tags": "11100011011101111000110011011101001011001111000111100000000100000100000112211211111112122112122122112222121111211122211212222222211211212212112211111111111111", "positions_angstrom": [[8.153, 10.459, 12.8], [3.355, 5.528, 13.755], [6.018, 1.288, 12.429], [8.991, 2.382, 6.377], [5.299, 9.043, 7.276], [9.316, 6.219, 5.291], [1.857, 0.733, 15.154], [7.103, 0.41, 11.605], [4.609, 7.704, 7.859], [1.526, 4.904, 11.371], [6.104, 5.468, 12.501], [1.544, 10.138, 10.108], [9.418, 9.768, 7.638], [6.564, 9.436, 11.07], [7.098, 5.342, 9.713], [1.364, 6.514, 11.048], [4.482, 5.09, 9.401], [3.86, 3.095, 8.164], [1.38, 1.75, 6.736], [6.755, 5.609, 5.283], [2.609, 4.659, 12.563], [4.909, 7.823, 9.473], [10.026, 8.776, 5.29], [5.055, 3.831, 6.024], [5.624, 4.287, 11.512], [7.868, 1.256, 10.424], [8.08, 2.36, 7.731], [5.354, 8.29, 10.982], [9.343, 5.364, 12.782], [9.676, 5.15, 14.311], [10.437, 7.407, 7.488], [7.263, 7.198, 15.138], [5.292, 5.45, 5.957], [2.692, 6.386, 6.308], [2.552, 0.742, 9.424], [8.342, 5.941, 8.916], [3.058, 7.072, 13.525], [9.709, 5.798, 9.758], [0.071, 2.704, 6.649], [8.96, 0.892, 5.672], [2.053, 4.278, 9.931], [1.584, 0.423, 11.577], [0.002, 4.503, 11.922], [10.347, 6.963, 10.741], [9.948, 10.167, 6.14], [8.339, 5.241, 7.476], [8.464, 3.611, 5.458], [7.248, 1.728, 8.984], [6.03, 7.027, 11.896], [9.478, 6.91, 12.142], [2.629, 5.15, 15.185], [4.161, 2.634, 6.642], [5.199, 0.071, 7.791], [8.218, 5.172, 5.857], [0.951, 0.298, 6.138], [2.693, 2.35, 5.97], [10.4, 7.28, 5.858], [2.547, 5.174, 7.401], [3.906, 0.121, 8.769], [10.241, 8.386, 9.978], [8.208, 7.57, 8.757], [5.4, 6.366, 7.324], [3.919, 6.022, 5.274], [6.625, 0.3, 8.498], [1.715, 1.569, 8.299], [2.696, 1.5, 10.901], [4.995, 1.237, 6.665], [9.597, 8.398, 8.488], [3.162, 4.442, 8.729], [3.12, 7.67, 7.202], [1.366, 6.71, 5.456], [5.838, 4.358, 9.926], [8.553, 5.207, 16.765], [1.962, 9.727, 22.722], [1.963, 6.23, 22.726], [0.509, 6.076, 18.911], [7.07, 6.429, 17.379], [1.96, 2.727, 22.723], [6.898, 9.823, 17.345], [9.745, 8.989, 14.274], [4.591, 4.576, 18.455], [7.967, 0.399, 18.521], [8.436, 6.216, 18.936], [0.486, 4.412, 16.826], [0.239, 2.776, 19.145], [4.367, 4.48, 20.713], [5.408, 9.619, 14.11], [9.616, 4.485, 20.712], [3.113, 7.978, 22.298], [8.959, 2.758, 17.406], [3.071, 9.52, 18.459], [9.62, 7.977, 20.713], [0.784, 7.817, 17.038], [3.109, 0.978, 22.295], [6.888, 0.98, 20.909], [3.464, 8.948, 13.682], [0.527, 9.728, 21.193], [5.778, 6.229, 21.197], [4.276, 0.901, 18.549], [9.835, 7.833, 18.573], [9.613, 0.984, 20.71], [1.642, 4.48, 20.908], [9.653, 9.732, 22.661], [9.651, 2.732, 22.663], [5.38, 0.729, 16.832], [9.655, 6.229, 22.668], [10.362, 0.265, 16.621], [0.227, 9.703, 19.0], [1.726, 9.802, 16.927], [9.634, 4.486, 18.48], [6.892, 4.481, 20.907], [4.037, 2.405, 14.892], [5.173, 2.687, 19.02], [1.945, 9.981, 12.856], [4.363, 0.979, 20.713], [7.214, 6.229, 22.726], [4.404, 9.73, 22.67], [2.528, 1.277, 17.568], [8.981, 3.696, 15.555], [8.359, 0.98, 22.294], [7.54, 10.321, 15.444], [4.404, 6.227, 22.666], [8.363, 7.978, 22.297], [1.647, 7.979, 20.907], [3.109, 4.477, 22.297], [7.211, 2.731, 22.724], [6.894, 7.978, 20.908], [5.774, 2.73, 21.196], [7.213, 9.728, 22.723], [9.754, 1.097, 18.432], [2.881, 8.903, 15.648], [5.775, 9.728, 21.198], [5.557, 9.791, 19.081], [0.021, 2.528, 14.818], [0.524, 2.73, 21.194], [8.291, 8.302, 17.444], [8.361, 4.48, 22.296], [1.638, 0.979, 20.906], [4.37, 8.0, 18.607], [0.526, 6.23, 21.197], [5.656, 6.318, 19.118], [1.716, 5.986, 16.941], [4.369, 7.985, 20.716], [4.401, 2.729, 22.665], [7.696, 5.153, 12.725], [3.255, 6.386, 18.128], [5.834, 4.877, 17.027], [0.263, 1.117, 12.21], [7.385, 2.709, 14.822], [2.962, 3.941, 17.468], [6.176, 2.902, 9.319], [4.123, 8.888, 11.756], [10.341, 0.464, 14.255], [5.701, 8.08, 17.146], [7.612, 8.634, 13.937], [5.004, 5.334, 13.709], [5.881, 1.291, 14.613], [2.219, 2.731, 15.902]]}, "structure_after_r2SCAN": {"cell_angstrom": [10.5, 10.5, 28.0], "elements": "O Si O Si O O O Si Si Si Si O O O O O O O Si O O O O O O O O Si Si O O O Si Si Si Si O O O O O Si O Si Si O O Si O O O Si Si Si O O Si O O O O O O O O O O Si Si O O Si O O O O Hf O Hf O Hf O O O O O O O Hf O O O O Hf O Hf Hf Hf Hf Hf O O O O O O O O Hf Hf O O O O O O O O Hf Hf O O Hf O Hf O O Hf O Hf O Hf O O Hf O Hf O Hf Hf O Hf O O O O O O O O O O Pa O Pa O Pa Pa", "tags": "11100011011101111000110011011101001011001111000111100000000100000100000112211211111112122112122122112222121111211122211212222222211211212212112211111111111111", "positions_angstrom": [[8.494, 9.979, 12.442], [3.612, 5.703, 13.673], [6.617, 1.225, 12.424], [8.991, 2.382, 6.377], [5.299, 9.043, 7.276], [9.316, 6.219, 5.291], [2.759, 0.17, 15.092], [7.422, 0.228, 11.44], [4.609, 7.704, 7.859], [1.692, 4.979, 11.314], [6.354, 5.523, 12.37], [1.62, 10.103, 10.095], [9.418, 9.768, 7.638], [6.597, 9.489, 10.782], [7.114, 5.276, 9.665], [1.456, 6.559, 10.918], [4.504, 5.042, 9.42], [3.86, 3.095, 8.164], [1.38, 1.75, 6.736], [6.755, 5.609, 5.283], [2.852, 4.904, 12.438], [4.888, 7.8, 9.483], [10.026, 8.776, 5.29], [5.055, 3.831, 6.024], [5.736, 4.3, 11.522], [8.123, 1.157, 10.28], [8.08, 2.36, 7.731], [5.527, 8.253, 10.937], [9.546, 5.228, 12.716], [10.021, 4.942, 14.183], [10.437, 7.407, 7.488], [8.088, 6.946, 15.008], [5.292, 5.45, 5.957], [2.692, 6.386, 6.308], [2.571, 0.752, 9.4], [8.342, 5.941, 8.916], [3.122, 7.215, 13.792], [9.709, 5.804, 9.766], [0.071, 2.704, 6.649], [8.96, 0.892, 5.672], [2.079, 4.249, 9.908], [1.758, 0.353, 11.563], [0.2, 4.472, 11.802], [10.419, 6.958, 10.695], [9.948, 10.167, 6.14], [8.339, 5.241, 7.476], [8.464, 3.611, 5.458], [7.306, 1.687, 8.979], [6.454, 7.028, 11.67], [9.653, 6.837, 12.17], [3.215, 4.944, 15.067], [4.161, 2.634, 6.642], [5.199, 0.071, 7.791], [8.218, 5.172, 5.857], [0.951, 0.298, 6.138], [2.693, 2.35, 5.97], [10.4, 7.28, 5.858], [2.547, 5.174, 7.401], [3.906, 0.121, 8.769], [10.239, 8.394, 9.979], [8.208, 7.57, 8.757], [5.4, 6.366, 7.324], [3.919, 6.022, 5.274], [6.625, 0.3, 8.498], [1.715, 1.569, 8.299], [2.778, 1.491, 10.869], [4.995, 1.237, 6.665], [9.597, 8.398, 8.488], [3.162, 4.442, 8.729], [3.12, 7.67, 7.202], [1.366, 6.71, 5.456], [5.862, 4.299, 9.924], [9.359, 4.908, 16.705], [2.966, 9.584, 22.565], [2.967, 6.086, 22.569], [1.432, 5.905, 18.761], [7.966, 6.248, 17.235], [2.964, 2.583, 22.565], [7.827, 9.607, 17.218], [10.377, 8.836, 14.097], [5.479, 4.445, 18.313], [8.957, 0.088, 18.425], [9.374, 6.073, 18.802], [1.314, 4.232, 16.685], [1.223, 2.63, 18.99], [5.371, 4.336, 20.556], [5.863, 9.7, 14.125], [10.62, 4.341, 20.554], [4.116, 7.834, 22.141], [9.808, 2.545, 17.396], [4.01, 9.437, 18.502], [10.624, 7.833, 20.556], [1.631, 7.65, 16.918], [4.113, 0.834, 22.138], [7.892, 0.836, 20.752], [3.851, 9.072, 13.912], [1.53, 9.584, 21.036], [6.781, 6.085, 21.04], [5.24, 0.755, 18.435], [10.718, 7.666, 18.435], [10.617, 0.84, 20.553], [2.646, 4.336, 20.751], [10.657, 9.588, 22.504], [10.655, 2.588, 22.505], [6.371, 0.6, 16.736], [10.659, 6.085, 22.511], [11.248, 0.133, 16.542], [1.228, 9.541, 18.834], [2.648, 9.605, 16.968], [10.528, 4.304, 18.38], [7.896, 4.337, 20.75], [4.844, 2.261, 14.883], [6.111, 2.56, 18.849], [2.274, 9.959, 12.805], [5.367, 0.835, 20.555], [8.218, 6.085, 22.568], [5.408, 9.586, 22.513], [3.482, 1.125, 17.436], [9.927, 3.435, 15.5], [9.362, 0.836, 22.137], [8.291, 10.012, 15.234], [5.408, 6.083, 22.509], [9.367, 7.835, 22.14], [2.651, 7.835, 20.749], [4.113, 4.333, 22.139], [8.214, 2.587, 22.566], [7.898, 7.834, 20.751], [6.777, 2.587, 21.039], [8.217, 9.584, 22.566], [10.675, 0.937, 18.368], [3.931, 8.536, 15.937], [6.779, 9.584, 21.04], [6.521, 9.633, 18.92], [1.072, 2.319, 14.805], [1.528, 2.586, 21.036], [9.213, 8.091, 17.244], [9.365, 4.336, 22.139], [2.642, 0.835, 20.749], [5.263, 7.862, 18.428], [1.53, 6.086, 21.04], [6.599, 6.176, 18.951], [2.581, 5.84, 16.891], [5.373, 7.841, 20.558], [5.404, 2.585, 22.508], [7.91, 5.067, 12.662], [4.155, 6.231, 18.047], [6.649, 4.76, 16.834], [0.45, 0.97, 12.293], [8.608, 2.164, 14.689], [3.814, 3.818, 17.36], [6.208, 2.814, 9.396], [4.426, 8.67, 11.982], [11.01, 0.257, 14.332], [6.624, 7.919, 17.0], [8.292, 8.347, 13.746], [5.268, 5.658, 13.566], [6.708, 1.095, 14.57], [3.076, 2.574, 15.85]]}, "run_times": ["melt and quench of 2 cells with the learned potential PET-MAD, 64 runs (158 atoms): 2,570 to 5,644 s each on 4 vCPUs (AMD EPYC, Intel Xeon).", "r²SCAN relaxation, 128 runs (158 atoms): 248 to 4,506 s each on 16 vCPUs (AMD EPYC, Intel Xeon).", "HSE06 single point, 4 runs (158 atoms): 393 to 903 s each on 16 vCPUs (AMD EPYC, Intel Xeon)."]}